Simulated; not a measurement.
{"material": "amorphous Si₀.₅Sr₀.₅O₁.₀₉N₀.₂₇ on GaN", "family": "amorphous insulators on GaN and silicon carbide", "design": {"channel": "GaN", "host": "Si", "guest": "Sr", "share": 0.5, "nitrogen": 0.2}, "what": "one periodic stack of amorphous Si₀.₅Sr₀.₅O₁.₀₉N₀.₂₇ and GaN(0001), with two interfaces", "formula": "Ga120Sr25H18N136O60Si25", "method": "Quenched from the melt with the learned potential PET-MAD, and partly relaxed in r²SCAN with the channel's inner planes held. The barriers use this stack's line-up, HSE06 edges for the channel, and dielectric-dependent PBE0 edges for the vibrating glass. The channel is two mirrored halves, whose backs are capped with hydrogen and face each other across a gap.", "check_against_measurements": {"summary": "Barriers for holes were compared with 18 photoemission values from three groups, mostly of simple oxides on GaN. A change of insulator within one group's values was 0.63 eV off, against 1.03 eV for predicting no change, but among the metal oxides alone it was hardly better than predicting no change. Barriers for electrons failed the same check (1.6 eV off, no better than no change), and oxynitrides, the interface's own dipole and the other properties are unchecked.", "properties": {"barrier for holes": {"bar": "missed, with an error in a change of 0.63 eV, where 0.5 was allowed and predicting no change gives 1.03", "least_change_taken_as_resolved": "0.65 eV"}}, "failed": {"barrier for electrons": "an error in a change of 1.63 eV, against a bar of 0.50 and 1.60 for predicting no change"}}, "caveats": ["By our own rule, a cell is partly crystallised if its cations' strongest Bragg peak is over half a perfect crystal's. Glassy ones have 0.15 to 0.4 of it, and some lie between.", "The hybrid's gaps of these glasses can miss those of real films by about 2 eV either way. Silica's is 9.9 eV against a measured 8.9 (Afanas'ev and Stesmans, 2000), and MgO's barriers on GaN are 2.3 eV for holes and 0.1 for electrons, against a measured 1.2 and 2.8 (Supardan and colleagues, 2019)."], "caution": "Some of these results are doubtful; see the notes after them.", "against_photoemission": "This very pair wasn't compared. In the check's SiO₂ on GaN, the barrier for holes is within 0.1 eV of the median of 2 series of measurements (whose values span 1.2 eV). Nitrogen moves the valence edge, and this design may miss by another amount.", "quench_ps": 13.8, "partly_crystallised": false, "strongest_bragg_peak_of_the_cations": 0.148, "barriers_ev": {"electrons": 3.011, "holes": -0.572}, "r2scan_gap_at_one_k_point_ev": 0.019, "largest_force_left_ev_angstrom": 0.092, "structure_from_learned_potential": {"lattice_angstrom": [[9.567, 5.524, 0.0], [-9.567, 5.524, 0.0], [0.0, 0.0, 50.34]], "sites_fractional": [["Ga", 0.9978, 0.4973, 0.5578], ["Ga", 0.1659, 0.8331, 0.5535], ["Ga", 0.0013, 0.999, 0.5552], ["Ga", 0.1637, 0.3309, 0.5569], ["Ga", 0.331, 0.6617, 0.5584], ["Ga", 0.3339, 0.1676, 0.5597], ["Ga", 0.4972, 0.4973, 0.5568], ["Ga", 0.6703, 0.8336, 0.5489], ["Ga", 0.4972, 0.0019, 0.5553], ["Ga", 0.6695, 0.3371, 0.5614], ["Ga", 0.8379, 0.668, 0.5562], ["Ga", 0.8213, 0.1551, 0.561], ["N", 0.1679, 0.6643, 0.5454], ["N", 0.3315, 0.0015, 0.5432], ["N", 0.1682, 0.1674, 0.545], ["N", 0.331, 0.4992, 0.5441], ["N", 0.499, 0.8303, 0.5457], ["N", 0.5013, 0.3328, 0.5459], ["N", 0.6669, 0.6638, 0.5447], ["N", 0.8357, 0.0013, 0.5435], ["N", 0.6647, 0.1687, 0.5457], ["N", 0.8334, 0.499, 0.5442], ["N", 0.0002, 0.8333, 0.5425], ["N", 0.992, 0.3257, 0.5468], ["Ga", 0.1663, 0.6653, 0.5057], ["Ga", 0.3331, 0.0015, 0.505], ["Ga", 0.1684, 0.1674, 0.5059], ["Ga", 0.3329, 0.4997, 0.5056], ["Ga", 0.4974, 0.8327, 0.5049], ["Ga", 0.5007, 0.3321, 0.5067], ["Ga", 0.6668, 0.6637, 0.5047], ["Ga", 0.8361, 0.0033, 0.5045], ["Ga", 0.6676, 0.1688, 0.5066], ["Ga", 0.8327, 0.4986, 0.5059], ["Ga", 0.9996, 0.8331, 0.5045], ["Ga", 0.9985, 0.332, 0.5067], ["N", 0.0, 0.5, 0.4931], ["N", 0.1667, 0.8333, 0.4931], ["N", 0.0, 0.0, 0.4931], ["N", 0.1667, 0.3333, 0.4931], ["N", 0.3333, 0.6667, 0.4931], ["N", 0.3333, 0.1667, 0.4931], ["N", 0.5, 0.5, 0.4931], ["N", 0.6667, 0.8333, 0.4931], ["N", 0.5, 0.0, 0.4931], ["N", 0.6667, 0.3333, 0.4931], ["N", 0.8333, 0.6667, 0.4931], ["N", 0.8333, 0.1667, 0.4931], ["Ga", 0.0, 0.5, 0.4542], ["Ga", 0.1667, 0.8333, 0.4542], ["Ga", 0.0, 0.0, 0.4542], ["Ga", 0.1667, 0.3333, 0.4542], ["Ga", 0.3333, 0.6667, 0.4542], ["Ga", 0.3333, 0.1667, 0.4542], ["Ga", 0.5, 0.5, 0.4542], ["Ga", 0.6667, 0.8333, 0.4542], ["Ga", 0.5, 0.0, 0.4542], ["Ga", 0.6667, 0.3333, 0.4542], ["Ga", 0.8333, 0.6667, 0.4542], ["Ga", 0.8333, 0.1667, 0.4542], ["N", 0.1667, 0.6667, 0.4415], ["N", 0.3333, 1.0, 0.4415], ["N", 0.1667, 0.1667, 0.4415], ["N", 0.3333, 0.5, 0.4415], ["N", 0.5, 0.8333, 0.4415], ["N", 0.5, 0.3333, 0.4415], ["N", 0.6667, 0.6667, 0.4415], ["N", 0.8333, 1.0, 0.4415], ["N", 0.6667, 0.1667, 0.4415], ["N", 0.8333, 0.5, 0.4415], ["N", 0.0, 0.8333, 0.4415], ["N", 1.0, 0.3333, 0.4415], ["Ga", 0.1667, 0.6667, 0.4026], ["Ga", 0.3333, 1.0, 0.4026], ["Ga", 0.1667, 0.1667, 0.4026], ["Ga", 0.3333, 0.5, 0.4026], ["Ga", 0.5, 0.8333, 0.4026], ["Ga", 0.5, 0.3333, 0.4026], ["Ga", 0.6667, 0.6667, 0.4026], ["Ga", 0.8333, 1.0, 0.4026], ["Ga", 0.6667, 0.1667, 0.4026], ["Ga", 0.8333, 0.5, 0.4026], ["Ga", 0.0, 0.8333, 0.4026], ["Ga", 1.0, 0.3333, 0.4026], ["N", 0.0, 0.5, 0.3899], ["N", 0.1667, 0.8333, 0.3899], ["N", 0.0, 0.0, 0.3899], ["N", 0.1667, 0.3333, 0.3899], ["N", 0.3333, 0.6667, 0.3899], ["N", 0.3333, 0.1667, 0.3899], ["N", 0.5, 0.5, 0.3899], ["N", 0.6667, 0.8333, 0.3899], ["N", 0.5, 0.0, 0.3899], ["N", 0.6667, 0.3333, 0.3899], ["N", 0.8333, 0.6667, 0.3899], ["N", 0.8333, 0.1667, 0.3899], ["Ga", 0.0, 0.5, 0.351], ["Ga", 0.1667, 0.8333, 0.351], ["Ga", 0.0, 0.0, 0.351], ["Ga", 0.1667, 0.3333, 0.351], ["Ga", 0.3333, 0.6667, 0.351], ["Ga", 0.3333, 0.1667, 0.351], ["Ga", 0.5, 0.5, 0.351], ["Ga", 0.6667, 0.8333, 0.351], ["Ga", 0.5, 0.0, 0.351], ["Ga", 0.6667, 0.3333, 0.351], ["Ga", 0.8333, 0.6667, 0.351], ["Ga", 0.8333, 0.1667, 0.351], ["N", 0.1667, 0.6667, 0.3383], ["N", 0.3333, 1.0, 0.3383], ["N", 0.1667, 0.1667, 0.3383], ["N", 0.3333, 0.5, 0.3383], ["N", 0.5, 0.8333, 0.3383], ["N", 0.5, 0.3333, 0.3383], ["N", 0.6667, 0.6667, 0.3383], ["N", 0.8333, 1.0, 0.3383], ["N", 0.6667, 0.1667, 0.3383], ["N", 0.8333, 0.5, 0.3383], ["N", 0.0, 0.8333, 0.3383], ["N", 1.0, 0.3333, 0.3383], ["H", 0.3333, 1.0, 0.318], ["H", 0.1667, 0.1667, 0.318], ["H", 0.3333, 0.5, 0.318], ["H", 0.5, 0.8333, 0.318], ["H", 0.6667, 0.6667, 0.318], ["H", 0.6667, 0.1667, 0.318], ["H", 0.8333, 0.5, 0.318], ["H", 0.0, 0.8333, 0.318], ["H", 1.0, 0.3333, 0.318], ["Ga", 0.9946, 0.4997, 0.0], ["Ga", 0.1692, 0.8335, 0.9991], ["Ga", 0.0123, 0.003, 0.0002], ["Ga", 0.1691, 0.3345, 0.0015], ["Ga", 0.3339, 0.6613, 0.9992], ["Ga", 0.3391, 0.1708, 0.0013], ["Ga", 0.4994, 0.4984, 0.9994], ["Ga", 0.6693, 0.8355, 0.9953], ["Ga", 0.4946, 0.997, 0.0089], ["Ga", 0.6648, 0.3377, 0.0001], ["Ga", 0.8329, 0.6668, 0.9997], ["Ga", 0.8365, 0.1648, 0.0064], ["N", 0.167, 0.6648, 0.011], ["N", 0.3305, 0.9993, 0.0149], ["N", 0.171, 0.1701, 0.0137], ["N", 0.3348, 0.5002, 0.0141], ["N", 0.5014, 0.832, 0.0117], ["N", 0.5023, 0.3352, 0.0144], ["N", 0.6665, 0.6703, 0.011], ["N", 0.8389, 0.9984, 0.0117], ["N", 0.6672, 0.1663, 0.0113], ["N", 0.8315, 0.5007, 0.0138], ["N", 0.0012, 0.8311, 0.0124], ["N", 0.9993, 0.3347, 0.0129], ["Ga", 0.1672, 0.6669, 0.0509], ["Ga", 0.3301, 0.9999, 0.0533], ["Ga", 0.1673, 0.1672, 0.052], ["Ga", 0.3344, 0.5, 0.052], ["Ga", 0.5004, 0.8296, 0.0519], ["Ga", 0.4999, 0.3342, 0.0522], ["Ga", 0.6664, 0.6665, 0.0505], ["Ga", 0.8339, 0.997, 0.0517], ["Ga", 0.6675, 0.1692, 0.0531], ["Ga", 0.8333, 0.5009, 0.0519], ["Ga", 0.9999, 0.8323, 0.0514], ["Ga", 0.0023, 0.3358, 0.0525], ["N", 0.0, 0.5, 0.0643], ["N", 0.1667, 0.8333, 0.0643], ["N", 0.0, 0.0, 0.0643], ["N", 0.1667, 0.3333, 0.0643], ["N", 0.3333, 0.6667, 0.0643], ["N", 0.3333, 0.1667, 0.0643], ["N", 0.5, 0.5, 0.0643], ["N", 0.6667, 0.8333, 0.0643], ["N", 0.5, 0.0, 0.0643], ["N", 0.6667, 0.3333, 0.0643], ["N", 0.8333, 0.6667, 0.0643], ["N", 0.8333, 0.1667, 0.0643], ["Ga", 0.0, 0.5, 0.1032], ["Ga", 0.1667, 0.8333, 0.1032], ["Ga", 0.0, 0.0, 0.1032], ["Ga", 0.1667, 0.3333, 0.1032], ["Ga", 0.3333, 0.6667, 0.1032], ["Ga", 0.3333, 0.1667, 0.1032], ["Ga", 0.5, 0.5, 0.1032], ["Ga", 0.6667, 0.8333, 0.1032], ["Ga", 0.5, 0.0, 0.1032], ["Ga", 0.6667, 0.3333, 0.1032], ["Ga", 0.8333, 0.6667, 0.1032], ["Ga", 0.8333, 0.1667, 0.1032], ["N", 0.1667, 0.6667, 0.1159], ["N", 0.3333, 1.0, 0.1159], ["N", 0.1667, 0.1667, 0.1159], ["N", 0.3333, 0.5, 0.1159], ["N", 0.5, 0.8333, 0.1159], ["N", 0.5, 0.3333, 0.1159], ["N", 0.6667, 0.6667, 0.1159], ["N", 0.8333, 1.0, 0.1159], ["N", 0.6667, 0.1667, 0.1159], ["N", 0.8333, 0.5, 0.1159], ["N", 0.0, 0.8333, 0.1159], ["N", 1.0, 0.3333, 0.1159], ["Ga", 0.1667, 0.6667, 0.1548], ["Ga", 0.3333, 1.0, 0.1548], ["Ga", 0.1667, 0.1667, 0.1548], ["Ga", 0.3333, 0.5, 0.1548], ["Ga", 0.5, 0.8333, 0.1548], ["Ga", 0.5, 0.3333, 0.1548], ["Ga", 0.6667, 0.6667, 0.1548], ["Ga", 0.8333, 1.0, 0.1548], ["Ga", 0.6667, 0.1667, 0.1548], ["Ga", 0.8333, 0.5, 0.1548], ["Ga", 0.0, 0.8333, 0.1548], ["Ga", 1.0, 0.3333, 0.1548], ["N", 0.0, 0.5, 0.1675], ["N", 0.1667, 0.8333, 0.1675], ["N", 0.0, 0.0, 0.1675], ["N", 0.1667, 0.3333, 0.1675], ["N", 0.3333, 0.6667, 0.1675], ["N", 0.3333, 0.1667, 0.1675], ["N", 0.5, 0.5, 0.1675], ["N", 0.6667, 0.8333, 0.1675], ["N", 0.5, 0.0, 0.1675], ["N", 0.6667, 0.3333, 0.1675], ["N", 0.8333, 0.6667, 0.1675], ["N", 0.8333, 0.1667, 0.1675], ["Ga", 0.0, 0.5, 0.2064], ["Ga", 0.1667, 0.8333, 0.2064], ["Ga", 0.0, 0.0, 0.2064], ["Ga", 0.1667, 0.3333, 0.2064], ["Ga", 0.3333, 0.6667, 0.2064], ["Ga", 0.3333, 0.1667, 0.2064], ["Ga", 0.5, 0.5, 0.2064], ["Ga", 0.6667, 0.8333, 0.2064], ["Ga", 0.5, 0.0, 0.2064], ["Ga", 0.6667, 0.3333, 0.2064], ["Ga", 0.8333, 0.6667, 0.2064], ["Ga", 0.8333, 0.1667, 0.2064], ["N", 0.1667, 0.6667, 0.2191], ["N", 0.3333, 1.0, 0.2191], ["N", 0.1667, 0.1667, 0.2191], ["N", 0.3333, 0.5, 0.2191], ["N", 0.5, 0.8333, 0.2191], ["N", 0.5, 0.3333, 0.2191], ["N", 0.6667, 0.6667, 0.2191], ["N", 0.8333, 1.0, 0.2191], ["N", 0.6667, 0.1667, 0.2191], ["N", 0.8333, 0.5, 0.2191], ["N", 0.0, 0.8333, 0.2191], ["N", 1.0, 0.3333, 0.2191], ["H", 0.3333, 1.0, 0.2394], ["H", 0.1667, 0.1667, 0.2394], ["H", 0.3333, 0.5, 0.2394], ["H", 0.5, 0.8333, 0.2394], ["H", 0.6667, 0.6667, 0.2394], ["H", 0.6667, 0.1667, 0.2394], ["H", 0.8333, 0.5, 0.2394], ["H", 0.0, 0.8333, 0.2394], ["H", 1.0, 0.3333, 0.2394], ["O", 0.5006, 0.2381, 0.7889], ["O", 0.8891, 0.5571, 0.6366], ["Si", 0.3246, 0.4812, 0.9533], ["O", 0.3285, 0.9441, 0.6337], ["Sr", 0.1882, 0.8855, 0.8807], ["N", 0.4609, 0.4566, 0.9625], ["N", 0.2779, 0.7559, 0.7258], ["Si", 0.4276, 0.4646, 0.8489], ["O", 0.0836, 0.6174, 0.8972], ["N", 0.2948, 0.498, 0.7292], ["Sr", 0.9567, 0.0598, 0.8558], ["N", 0.8733, 0.6825, 0.5933], ["Sr", 0.5972, 0.0227, 0.9433], ["Si", 0.9279, 0.5942, 0.8945], ["Sr", 0.6649, 0.2483, 0.7052], ["Si", 0.0105, 0.5192, 0.6937], ["Sr", 0.2668, 0.2473, 0.8955], ["O", 0.4846, 0.3122, 0.9197], ["N", 0.4273, 0.3903, 0.8195], ["Si", 0.4633, 0.5359, 0.7371], ["O", 0.0438, 0.8751, 0.6346], ["Si", 0.0958, 0.5576, 0.7962], ["O", 0.9997, 0.9749, 0.74], ["O", 0.9181, 0.7363, 0.8927], ["O", 0.5012, 0.4211, 0.873], ["N", 0.7858, 0.9815, 0.7705], ["O", 0.6342, 0.0046, 0.7072], ["Sr", 0.5684, 0.7079, 0.8021], ["O", 0.5367, 0.6366, 0.8497], ["O", 0.5033, 0.16, 0.7406], ["O", 0.8282, 0.4941, 0.92], ["O", 0.8109, 0.9742, 0.897], ["O", 0.0662, 0.0117, 0.965], ["O", 0.4762, 0.5075, 0.5933], ["Si", 0.5275, 0.2945, 0.7574], ["O", 0.3301, 0.157, 0.6584], ["O", 0.7677, 0.0863, 0.5945], ["N", 0.0317, 0.0766, 0.7939], ["Sr", 0.5115, 0.6053, 0.8994], ["O", 0.5289, 0.6778, 0.7561], ["Sr", 0.377, 0.5441, 0.6815], ["O", 0.277, 0.429, 0.8612], ["Si", 0.0022, 0.8396, 0.6046], ["Si", 0.3259, 0.9924, 0.6029], ["O", 0.1701, 0.0697, 0.8619], ["O", 0.1711, 0.3618, 0.9654], ["O", 0.6537, 0.0946, 0.8915], ["Si", 0.8528, 0.5256, 0.6044], ["N", 0.4314, 0.7979, 0.6741], ["Sr", 0.6343, 0.3114, 0.8847], ["N", 0.362, 0.161, 0.9643], ["Si", 0.556, 0.3524, 0.8135], ["O", 0.5215, 0.0807, 0.6693], ["Si", 0.9649, 0.0637, 0.7607], ["Si", 0.8513, 0.9965, 0.8026], ["O", 0.0562, 0.4028, 0.8063], ["Si", 0.8121, 0.4955, 0.9525], ["Sr", 0.2559, 0.0897, 0.8172], ["Sr", 0.0809, 0.4688, 0.8549], ["Sr", 0.5081, 0.3553, 0.628], ["O", 0.1886, 0.0141, 0.9208], ["Si", 0.2127, 0.5857, 0.7364], ["O", 0.9435, 0.246, 0.8845], ["Si", 0.8099, 0.1213, 0.9007], ["O", 0.3327, 0.4568, 0.6365], ["Sr", 0.7814, 0.6535, 0.8456], ["O", 0.4626, 0.8588, 0.8049], ["Si", 0.4886, 0.3215, 0.9513], ["Sr", 0.1573, 0.6817, 0.6313], ["Sr", 0.0389, 0.405, 0.9274], ["Sr", 0.8498, 0.2572, 0.7796], ["Si", 0.3064, 0.8369, 0.8129], ["N", 0.7048, 0.3746, 0.5984], ["O", 0.1896, 0.3489, 0.5937], ["N", 0.816, 0.8596, 0.8224], ["Sr", 0.2302, 0.3578, 0.7776], ["O", 0.8158, 0.105, 0.8196], ["O", 0.2097, 0.8777, 0.9638], ["O", 0.4435, 0.9584, 0.5908], ["N", 0.6548, 0.3563, 0.9627], ["Sr", 0.7752, 0.2241, 0.6321], ["O", 0.8416, 0.6763, 0.7606], ["Si", 0.294, 0.7792, 0.6927], ["O", 0.6628, 0.4048, 0.666], ["O", 0.9938, 0.5171, 0.595], ["Sr", 0.1456, 0.1363, 0.628], ["N", 0.1758, 0.6726, 0.8203], ["O", 0.9422, 0.535, 0.7849], ["O", 0.1896, 0.5866, 0.7689], ["O", 0.1649, 0.8539, 0.5921], ["O", 0.9931, 0.9701, 0.5915], ["O", 0.8344, 0.6478, 0.9623], ["O", 0.7114, 0.3894, 0.7577], ["O", 0.2606, 0.9056, 0.6839], ["Sr", 0.7515, 0.7943, 0.7314], ["Sr", 0.593, 0.0461, 0.8398], ["Si", 0.5754, 0.9586, 0.6774], ["O", 0.5988, 0.2762, 0.836], ["Si", 0.3554, 0.0292, 0.6626], ["N", 0.8996, 0.3834, 0.6741], ["O", 0.6867, 0.9931, 0.6534], ["O", 0.2968, 0.4674, 0.9215], ["O", 0.9188, 0.6041, 0.6902], ["O", 0.8555, 0.5007, 0.8683], ["Si", 0.2109, 0.0185, 0.9523], ["Si", 0.7995, 0.5348, 0.7753], ["Si", 0.8281, 0.4891, 0.6661], ["O", 0.0459, 0.5008, 0.724], ["O", 0.0156, 0.2251, 0.7538], ["O", 0.8283, 0.1701, 0.9318], ["O", 0.7013, 0.5016, 0.8029], ["O", 0.3522, 0.6349, 0.9635], ["N", 0.3354, 0.144, 0.5971], ["N", 0.4578, 0.3947, 0.7525], ["Si", 0.3282, 0.4872, 0.6054], ["O", 0.2614, 0.9053, 0.7883], ["O", 0.3371, 0.9363, 0.8397], ["Sr", 0.4975, 0.9215, 0.7532], ["O", 0.686, 0.8767, 0.9603], ["Sr", 0.8862, 0.8747, 0.9321], ["Sr", 0.5784, 0.8696, 0.6144], ["Sr", 0.101, 0.8318, 0.7512], ["O", 0.3297, 0.6354, 0.5972], ["O", 0.1643, 0.6248, 0.6791], ["O", 0.9424, 0.4784, 0.9643], ["O", 0.5594, 0.5862, 0.7101]]}, "structure_after_r2scan": {"lattice_angstrom": [[9.567, 5.524, 0.0], [-9.567, 5.524, 0.0], [0.0, 0.0, 50.34]], "sites_fractional": [["Ga", 0.9976, 0.4982, 0.5585], ["Ga", 0.1666, 0.8334, 0.5538], ["Ga", 0.0015, 0.0002, 0.5552], ["Ga", 0.1636, 0.3317, 0.5569], ["Ga", 0.3322, 0.6618, 0.5589], ["Ga", 0.3339, 0.1686, 0.5598], ["Ga", 0.4974, 0.497, 0.5568], ["Ga", 0.6703, 0.8354, 0.5513], ["Ga", 0.4971, 0.0015, 0.5552], ["Ga", 0.6689, 0.3371, 0.5612], ["Ga", 0.8375, 0.6683, 0.5562], ["Ga", 0.8201, 0.1543, 0.561], ["N", 0.1683, 0.6645, 0.5456], ["N", 0.3311, 0.0016, 0.5431], ["N", 0.168, 0.1682, 0.5448], ["N", 0.3313, 0.4995, 0.544], ["N", 0.4986, 0.8304, 0.5453], ["N", 0.5011, 0.3329, 0.5455], ["N", 0.6665, 0.6652, 0.5448], ["N", 0.8356, 0.0012, 0.5435], ["N", 0.6642, 0.1684, 0.5454], ["N", 0.8343, 0.5002, 0.5441], ["N", 0.001, 0.8341, 0.5426], ["N", 0.9919, 0.3268, 0.5468], ["Ga", 0.1665, 0.6653, 0.506], ["Ga", 0.3331, 0.0015, 0.5051], ["Ga", 0.1684, 0.1676, 0.506], ["Ga", 0.3329, 0.4998, 0.5057], ["Ga", 0.498, 0.8326, 0.5053], ["Ga", 0.5007, 0.3322, 0.5067], ["Ga", 0.6666, 0.6647, 0.5052], ["Ga", 0.8353, 0.0026, 0.5049], ["Ga", 0.6675, 0.1688, 0.5066], ["Ga", 0.8329, 0.4988, 0.5061], ["Ga", 0.9998, 0.8333, 0.5047], ["Ga", 0.9981, 0.332, 0.507], ["N", 0.0, 0.5, 0.4931], ["N", 0.1667, 0.8333, 0.4931], ["N", 0.0, 0.0, 0.4931], ["N", 0.1667, 0.3333, 0.4931], ["N", 0.3333, 0.6667, 0.4931], ["N", 0.3333, 0.1667, 0.4931], ["N", 0.5, 0.5, 0.4931], ["N", 0.6667, 0.8333, 0.4931], ["N", 0.5, 0.0, 0.4931], ["N", 0.6667, 0.3333, 0.4931], ["N", 0.8333, 0.6667, 0.4931], ["N", 0.8333, 0.1667, 0.4931], ["Ga", 0.0, 0.5, 0.4542], ["Ga", 0.1667, 0.8333, 0.4542], ["Ga", 0.0, 0.0, 0.4542], ["Ga", 0.1667, 0.3333, 0.4542], ["Ga", 0.3333, 0.6667, 0.4542], ["Ga", 0.3333, 0.1667, 0.4542], ["Ga", 0.5, 0.5, 0.4542], ["Ga", 0.6667, 0.8333, 0.4542], ["Ga", 0.5, 0.0, 0.4542], ["Ga", 0.6667, 0.3333, 0.4542], ["Ga", 0.8333, 0.6667, 0.4542], ["Ga", 0.8333, 0.1667, 0.4542], ["N", 0.1667, 0.6667, 0.4415], ["N", 0.3333, 1.0, 0.4415], ["N", 0.1667, 0.1667, 0.4415], ["N", 0.3333, 0.5, 0.4415], ["N", 0.5, 0.8333, 0.4415], ["N", 0.5, 0.3333, 0.4415], ["N", 0.6667, 0.6667, 0.4415], ["N", 0.8333, 1.0, 0.4415], ["N", 0.6667, 0.1667, 0.4415], ["N", 0.8333, 0.5, 0.4415], ["N", 0.0, 0.8333, 0.4415], ["N", 1.0, 0.3333, 0.4415], ["Ga", 0.1667, 0.6667, 0.4026], ["Ga", 0.3333, 1.0, 0.4026], ["Ga", 0.1667, 0.1667, 0.4026], ["Ga", 0.3333, 0.5, 0.4026], ["Ga", 0.5, 0.8333, 0.4026], ["Ga", 0.5, 0.3333, 0.4026], ["Ga", 0.6667, 0.6667, 0.4026], ["Ga", 0.8333, 1.0, 0.4026], ["Ga", 0.6667, 0.1667, 0.4026], ["Ga", 0.8333, 0.5, 0.4026], ["Ga", 0.0, 0.8333, 0.4026], ["Ga", 1.0, 0.3333, 0.4026], ["N", 0.0, 0.5, 0.3899], ["N", 0.1667, 0.8333, 0.3899], ["N", 0.0, 0.0, 0.3899], ["N", 0.1667, 0.3333, 0.3899], ["N", 0.3333, 0.6667, 0.3899], ["N", 0.3333, 0.1667, 0.3899], ["N", 0.5, 0.5, 0.3899], ["N", 0.6667, 0.8333, 0.3899], ["N", 0.5, 0.0, 0.3899], ["N", 0.6667, 0.3333, 0.3899], ["N", 0.8333, 0.6667, 0.3899], ["N", 0.8333, 0.1667, 0.3899], ["Ga", 0.0, 0.5, 0.351], ["Ga", 0.1667, 0.8333, 0.351], ["Ga", 0.0, 0.0, 0.351], ["Ga", 0.1667, 0.3333, 0.351], ["Ga", 0.3333, 0.6667, 0.351], ["Ga", 0.3333, 0.1667, 0.351], ["Ga", 0.5, 0.5, 0.351], ["Ga", 0.6667, 0.8333, 0.351], ["Ga", 0.5, 0.0, 0.351], ["Ga", 0.6667, 0.3333, 0.351], ["Ga", 0.8333, 0.6667, 0.351], ["Ga", 0.8333, 0.1667, 0.351], ["N", 0.1667, 0.6667, 0.3383], ["N", 0.3333, 1.0, 0.3383], ["N", 0.1667, 0.1667, 0.3383], ["N", 0.3333, 0.5, 0.3383], ["N", 0.5, 0.8333, 0.3383], ["N", 0.5, 0.3333, 0.3383], ["N", 0.6667, 0.6667, 0.3383], ["N", 0.8333, 1.0, 0.3383], ["N", 0.6667, 0.1667, 0.3383], ["N", 0.8333, 0.5, 0.3383], ["N", 0.0, 0.8333, 0.3383], ["N", 1.0, 0.3333, 0.3383], ["H", 0.3333, 1.0, 0.318], ["H", 0.1667, 0.1667, 0.318], ["H", 0.3333, 0.5, 0.318], ["H", 0.5, 0.8333, 0.318], ["H", 0.6667, 0.6667, 0.318], ["H", 0.6667, 0.1667, 0.318], ["H", 0.8333, 0.5, 0.318], ["H", 0.0, 0.8333, 0.318], ["H", 1.0, 0.3333, 0.318], ["Ga", 0.9946, 0.5001, 0.9998], ["Ga", 0.1685, 0.8347, 0.9988], ["Ga", 0.0107, 0.0035, 1.0], ["Ga", 0.1698, 0.3351, 0.0007], ["Ga", 0.336, 0.6625, 0.999], ["Ga", 0.3383, 0.1692, 0.0012], ["Ga", 0.4994, 0.4973, 0.9989], ["Ga", 0.6672, 0.838, 0.9951], ["Ga", 0.4934, 0.9964, 0.0035], ["Ga", 0.665, 0.3369, 0.9998], ["Ga", 0.8321, 0.6671, 0.9995], ["Ga", 0.8361, 0.1651, 0.0055], ["N", 0.1673, 0.6655, 0.0108], ["N", 0.3304, 0.9985, 0.0146], ["N", 0.1706, 0.1707, 0.0135], ["N", 0.3354, 0.4997, 0.0139], ["N", 0.5007, 0.8317, 0.0122], ["N", 0.5024, 0.335, 0.0142], ["N", 0.6658, 0.6706, 0.0107], ["N", 0.8389, 0.9993, 0.012], ["N", 0.6679, 0.1675, 0.012], ["N", 0.8315, 0.5012, 0.0137], ["N", 0.0001, 0.8313, 0.0124], ["N", 0.0004, 0.3355, 0.0125], ["Ga", 0.1674, 0.6672, 0.0505], ["Ga", 0.3319, 0.9997, 0.0525], ["Ga", 0.1674, 0.1674, 0.0517], ["Ga", 0.3345, 0.5002, 0.0517], ["Ga", 0.5003, 0.8317, 0.0512], ["Ga", 0.5, 0.3342, 0.0519], ["Ga", 0.666, 0.667, 0.0501], ["Ga", 0.8338, 0.9973, 0.0514], ["Ga", 0.666, 0.1678, 0.0522], ["Ga", 0.8329, 0.5007, 0.0517], ["Ga", 0.9999, 0.8324, 0.0511], ["Ga", 0.0019, 0.3354, 0.052], ["N", 0.0, 0.5, 0.0643], ["N", 0.1667, 0.8333, 0.0643], ["N", 0.0, 0.0, 0.0643], ["N", 0.1667, 0.3333, 0.0643], ["N", 0.3333, 0.6667, 0.0643], ["N", 0.3333, 0.1667, 0.0643], ["N", 0.5, 0.5, 0.0643], ["N", 0.6667, 0.8333, 0.0643], ["N", 0.5, 0.0, 0.0643], ["N", 0.6667, 0.3333, 0.0643], ["N", 0.8333, 0.6667, 0.0643], ["N", 0.8333, 0.1667, 0.0643], ["Ga", 0.0, 0.5, 0.1032], ["Ga", 0.1667, 0.8333, 0.1032], ["Ga", 0.0, 0.0, 0.1032], ["Ga", 0.1667, 0.3333, 0.1032], ["Ga", 0.3333, 0.6667, 0.1032], ["Ga", 0.3333, 0.1667, 0.1032], ["Ga", 0.5, 0.5, 0.1032], ["Ga", 0.6667, 0.8333, 0.1032], ["Ga", 0.5, 0.0, 0.1032], ["Ga", 0.6667, 0.3333, 0.1032], ["Ga", 0.8333, 0.6667, 0.1032], ["Ga", 0.8333, 0.1667, 0.1032], ["N", 0.1667, 0.6667, 0.1159], ["N", 0.3333, 1.0, 0.1159], ["N", 0.1667, 0.1667, 0.1159], ["N", 0.3333, 0.5, 0.1159], ["N", 0.5, 0.8333, 0.1159], ["N", 0.5, 0.3333, 0.1159], ["N", 0.6667, 0.6667, 0.1159], ["N", 0.8333, 1.0, 0.1159], ["N", 0.6667, 0.1667, 0.1159], ["N", 0.8333, 0.5, 0.1159], ["N", 0.0, 0.8333, 0.1159], ["N", 1.0, 0.3333, 0.1159], ["Ga", 0.1667, 0.6667, 0.1548], ["Ga", 0.3333, 1.0, 0.1548], ["Ga", 0.1667, 0.1667, 0.1548], ["Ga", 0.3333, 0.5, 0.1548], ["Ga", 0.5, 0.8333, 0.1548], ["Ga", 0.5, 0.3333, 0.1548], ["Ga", 0.6667, 0.6667, 0.1548], ["Ga", 0.8333, 1.0, 0.1548], ["Ga", 0.6667, 0.1667, 0.1548], ["Ga", 0.8333, 0.5, 0.1548], ["Ga", 0.0, 0.8333, 0.1548], ["Ga", 1.0, 0.3333, 0.1548], ["N", 0.0, 0.5, 0.1675], ["N", 0.1667, 0.8333, 0.1675], ["N", 0.0, 0.0, 0.1675], ["N", 0.1667, 0.3333, 0.1675], ["N", 0.3333, 0.6667, 0.1675], ["N", 0.3333, 0.1667, 0.1675], ["N", 0.5, 0.5, 0.1675], ["N", 0.6667, 0.8333, 0.1675], ["N", 0.5, 0.0, 0.1675], ["N", 0.6667, 0.3333, 0.1675], ["N", 0.8333, 0.6667, 0.1675], ["N", 0.8333, 0.1667, 0.1675], ["Ga", 0.0, 0.5, 0.2064], ["Ga", 0.1667, 0.8333, 0.2064], ["Ga", 0.0, 0.0, 0.2064], ["Ga", 0.1667, 0.3333, 0.2064], ["Ga", 0.3333, 0.6667, 0.2064], ["Ga", 0.3333, 0.1667, 0.2064], ["Ga", 0.5, 0.5, 0.2064], ["Ga", 0.6667, 0.8333, 0.2064], ["Ga", 0.5, 0.0, 0.2064], ["Ga", 0.6667, 0.3333, 0.2064], ["Ga", 0.8333, 0.6667, 0.2064], ["Ga", 0.8333, 0.1667, 0.2064], ["N", 0.1667, 0.6667, 0.2191], ["N", 0.3333, 1.0, 0.2191], ["N", 0.1667, 0.1667, 0.2191], ["N", 0.3333, 0.5, 0.2191], ["N", 0.5, 0.8333, 0.2191], ["N", 0.5, 0.3333, 0.2191], ["N", 0.6667, 0.6667, 0.2191], ["N", 0.8333, 1.0, 0.2191], ["N", 0.6667, 0.1667, 0.2191], ["N", 0.8333, 0.5, 0.2191], ["N", 0.0, 0.8333, 0.2191], ["N", 1.0, 0.3333, 0.2191], ["H", 0.3333, 1.0, 0.2394], ["H", 0.1667, 0.1667, 0.2394], ["H", 0.3333, 0.5, 0.2394], ["H", 0.5, 0.8333, 0.2394], ["H", 0.6667, 0.6667, 0.2394], ["H", 0.6667, 0.1667, 0.2394], ["H", 0.8333, 0.5, 0.2394], ["H", 0.0, 0.8333, 0.2394], ["H", 1.0, 0.3333, 0.2394], ["O", 0.4989, 0.242, 0.7896], ["O", 0.8765, 0.5518, 0.6366], ["Si", 0.33, 0.4838, 0.9528], ["O", 0.3366, 0.9519, 0.6334], ["Sr", 0.1815, 0.8956, 0.8796], ["N", 0.4626, 0.4541, 0.962], ["N", 0.2757, 0.7599, 0.7257], ["Si", 0.432, 0.4797, 0.8489], ["O", 0.0887, 0.6289, 0.8975], ["N", 0.2907, 0.4998, 0.7289], ["Sr", 0.956, 0.07, 0.8551], ["N", 0.8724, 0.6841, 0.5933], ["Sr", 0.605, 0.0513, 0.9426], ["Si", 0.9321, 0.6036, 0.8946], ["Sr", 0.6675, 0.2509, 0.7078], ["Si", 0.0132, 0.519, 0.6937], ["Sr", 0.2758, 0.2608, 0.8949], ["O", 0.4817, 0.295, 0.9195], ["N", 0.4282, 0.3963, 0.8206], ["Si", 0.4575, 0.5325, 0.7371], ["O", 0.0427, 0.8731, 0.6343], ["Si", 0.0913, 0.5618, 0.7955], ["O", 0.9903, 0.9786, 0.7387], ["O", 0.9188, 0.7436, 0.8931], ["O", 0.5155, 0.4532, 0.874], ["N", 0.7791, 0.9819, 0.7703], ["O", 0.6341, 0.0086, 0.7085], ["Sr", 0.5706, 0.7236, 0.8012], ["O", 0.5326, 0.6527, 0.8477], ["O", 0.4953, 0.1572, 0.7414], ["O", 0.8319, 0.4993, 0.9198], ["O", 0.8117, 0.9846, 0.8964], ["O", 0.0606, 0.0149, 0.9647], ["O", 0.4739, 0.4987, 0.5931], ["Si", 0.5203, 0.2937, 0.7578], ["O", 0.3189, 0.1516, 0.6584], ["O", 0.7636, 0.0819, 0.5941], ["N", 0.0295, 0.0859, 0.7922], ["Sr", 0.4937, 0.6429, 0.8953], ["O", 0.5238, 0.6722, 0.7564], ["Sr", 0.3732, 0.5425, 0.6817], ["O", 0.2837, 0.4476, 0.8622], ["Si", 0.0014, 0.842, 0.6041], ["Si", 0.3256, 0.9956, 0.6028], ["O", 0.1714, 0.0846, 0.8613], ["O", 0.175, 0.3647, 0.9647], ["O", 0.6562, 0.1055, 0.8916], ["Si", 0.8488, 0.5248, 0.6043], ["N", 0.4344, 0.8032, 0.674], ["Sr", 0.6398, 0.3263, 0.8842], ["N", 0.3575, 0.1596, 0.9644], ["Si", 0.5556, 0.3589, 0.8137], ["O", 0.5107, 0.082, 0.6725], ["Si", 0.9564, 0.0686, 0.7595], ["Si", 0.8511, 0.9999, 0.802], ["O", 0.0532, 0.4076, 0.8059], ["Si", 0.8117, 0.4957, 0.9523], ["Sr", 0.252, 0.099, 0.8164], ["Sr", 0.079, 0.4773, 0.854], ["Sr", 0.508, 0.3522, 0.6298], ["O", 0.1834, 0.0197, 0.9205], ["Si", 0.2114, 0.5897, 0.7364], ["O", 0.9449, 0.2574, 0.8836], ["Si", 0.8135, 0.1331, 0.9001], ["O", 0.3319, 0.4494, 0.6362], ["Sr", 0.7745, 0.6568, 0.8461], ["O", 0.4545, 0.8644, 0.8047], ["Si", 0.4873, 0.3167, 0.9508], ["Sr", 0.1379, 0.7038, 0.637], ["Sr", 0.0463, 0.417, 0.9266], ["Sr", 0.8451, 0.2583, 0.78], ["Si", 0.2983, 0.8427, 0.8125], ["N", 0.702, 0.3738, 0.5978], ["O", 0.1874, 0.3489, 0.5935], ["N", 0.8204, 0.8656, 0.8223], ["Sr", 0.2201, 0.358, 0.7759], ["O", 0.8097, 0.1043, 0.8193], ["O", 0.197, 0.8759, 0.9633], ["O", 0.4397, 0.9584, 0.5901], ["N", 0.6551, 0.3526, 0.9621], ["Sr", 0.7918, 0.232, 0.6315], ["O", 0.8363, 0.6762, 0.7592], ["Si", 0.2946, 0.7775, 0.6928], ["O", 0.6613, 0.4022, 0.6679], ["O", 0.9913, 0.5181, 0.5954], ["Sr", 0.1426, 0.1423, 0.6289], ["N", 0.1662, 0.6792, 0.8195], ["O", 0.9381, 0.5346, 0.7832], ["O", 0.1903, 0.5917, 0.7689], ["O", 0.1638, 0.8572, 0.5921], ["O", 0.9946, 0.9739, 0.5915], ["O", 0.8304, 0.6459, 0.9624], ["O", 0.7043, 0.3894, 0.7568], ["O", 0.2459, 0.8904, 0.6811], ["Sr", 0.741, 0.7991, 0.7315], ["Sr", 0.5878, 0.0531, 0.8392], ["Si", 0.5738, 0.9665, 0.6789], ["O", 0.6009, 0.2855, 0.8364], ["Si", 0.3495, 0.0278, 0.6632], ["N", 0.9008, 0.3834, 0.6743], ["O", 0.6845, 0.01, 0.6543], ["O", 0.3029, 0.4756, 0.9211], ["O", 0.9288, 0.6105, 0.6882], ["O", 0.8626, 0.5121, 0.8681], ["Si", 0.2047, 0.0198, 0.952], ["Si", 0.7952, 0.5359, 0.7743], ["Si", 0.8263, 0.4856, 0.6667], ["O", 0.0432, 0.5048, 0.7244], ["O", 0.0025, 0.2283, 0.7517], ["O", 0.837, 0.1842, 0.9312], ["O", 0.7003, 0.505, 0.8022], ["O", 0.3571, 0.6362, 0.9636], ["N", 0.3339, 0.1465, 0.597], ["N", 0.4463, 0.3885, 0.752], ["Si", 0.3289, 0.4846, 0.6054], ["O", 0.2575, 0.9133, 0.7876], ["O", 0.3303, 0.9427, 0.8393], ["Sr", 0.4843, 0.9276, 0.7551], ["O", 0.6866, 0.8901, 0.9607], ["Sr", 0.8815, 0.8793, 0.9313], ["Sr", 0.5566, 0.8678, 0.6188], ["Sr", 0.0913, 0.8385, 0.7516], ["O", 0.3359, 0.6345, 0.5968], ["O", 0.1702, 0.6181, 0.6796], ["O", 0.943, 0.4802, 0.9642], ["O", 0.554, 0.5837, 0.71]]}, "definitions": "The barrier for holes is the channel's valence edge less the insulator's, and that for electrons is the insulator's conduction edge less the channel's. By our own rule, the glass's valence edge passes over one filled level for every 20 anions, which in oxides usually puts it 0.2 to 0.7 eV under the highest, and with nitrogen can put it further. Its conduction edge passes over up to as many empty levels that are spread over fewer than ten atoms.", "notes_on_the_results": {"known_limit": "Against 12 measured cases on GaN and SiC, ten of this method's conduction edges were within about 0.8 eV, as often high as low. MgO's was about 3 eV too low, and that of an oxide of Al and Ti 1.5 eV too high. So a change in the barrier for electrons between insulators was no better than predicting none. "}, "run_times": ["r²SCAN and HSE06 on the channel's crystal (4 atoms): 11 s on 16 vCPUs (Intel Xeon).", "melt, quench and vibrations of the glass with PET-MAD, 6 runs (109 atoms): 3,058 to 3,167 s each on 4 vCPUs (AMD EPYC).", "r²SCAN relaxation of the glass in the DFT code, 6 runs (109 atoms): 121 to 418 s each on 16 vCPUs (AMD EPYC, Intel Xeon).", "levels of the glass in the DFT code, once with HSE06 and twice with dielectric-dependent PBE0, 6 runs (109 atoms): 290 to 366 s each on 16 vCPUs (Intel Xeon).", "melt and quench of the insulator on the channel with PET-MAD, 10 runs (294 atoms): 834 to 1,782 s each on 16 vCPUs (AMD EPYC, Intel Xeon).", "r²SCAN relaxation of the stack in the DFT code, 10 runs (384 atoms): 383 to 1,456 s each on 16 vCPUs (Intel Xeon)."]}